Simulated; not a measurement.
{"formula": "Sr2Au4Zn3Bi", "space_group": "P-4m2", "property": "relaxed structure and formation energy", "method": {"name": "r²SCAN", "program": "dft", "known_error": "On alloys and other crystals with few anions or none in our tests, it missed measured formation enthalpies by 0.05 eV per atom and volumes by 1.5% on average. Its competing phases and elements may have used any of our builds. Put on one zero, their energies agreed within 0.13 meV per atom in nine of ten, but about one magnetic run in fifty ended in another state."}, "notes": ["A learned potential took the relaxation's first steps, and DFT finished it. No distortion of lower symmetry was looked for, except any that an order of spins or orbitals brings, so the crystal may be unstable against one.", "The values with spin–orbit coupling rest on a further run, with no atom moved. All the others leave it out.", "The hull is built from a list of measured and predicted phases of these elements, in the same method. Most of those were relaxed by a learned potential and then loosely by DFT, which in a few left the potential's cell as it was.", "In our tests the cohesive energies of 22 transition metals missed by 0.4 eV per atom on average, and a compound carries its elements' errors in proportion.", "Without spin–orbit coupling, which lowers free atoms of Tl, Pb, Bi and Po, the cohesive energy is too high.", "The states at the Fermi level are averaged over about 0.1 eV.", "A label such as Au1 counts that element's sites, in the structure's order.", "Our list of phases has no other structure of this formula, so none was compared."], "structure": {"cell": {"a": 4.579, "c": 10.877}, "sites": [["Sr", "2g", 0, 0.5, 0.2361], ["Au", "1a", 0, 0, 0], ["Au", "1b", 0.5, 0.5, 0], ["Au", "2g", 0, 0.5, 0.658], ["Zn", "1c", 0.5, 0.5, 0.5], ["Zn", "2g", 0, 0.5, 0.8886], ["Bi", "1d", 0, 0, 0.5]], "relaxed_in": "r²SCAN", "before_relaxation": {"source": "a calculated one from the Alexandria database", "space_group": "P-4m2", "cell": {"a": 4.594, "c": 11.201}, "sites": [["Sr", "2g", 0, 0.5, 0.2364], ["Au", "1a", 0, 0, 0], ["Au", "1b", 0.5, 0.5, 0], ["Au", "2g", 0, 0.5, 0.6592], ["Zn", "1c", 0.5, 0.5, 0.5], ["Zn", "2g", 0, 0.5, 0.8853], ["Bi", "1d", 0, 0, 0.5]]}}, "values": {"formation_energy_eV_per_atom": -0.524, "energy_above_hull_meV_per_atom": 78, "cohesive_energy_eV_per_atom": 2.92, "band_gap_eV": 0.0, "states_at_fermi_level_per_eV_per_atom": 0.4, "unenhanced_sommerfeld_coefficient_mJ_per_K2_per_mol_of_atoms": 0.95, "density_g_per_cm3": 9.96, "volume_Å3_per_atom": 22.81, "magnetic_order": "none", "formation_energy_with_spin_orbit_eV_per_atom": -0.521, "band_gap_with_spin_orbit_eV": 0.0, "states_at_fermi_level_with_spin_orbit_per_eV_per_atom": 0.39, "dimensions_of_bonding": 3, "is_polar": false, "nearest_neighbours_Å": {"Au–Zn": 2.51, "Au–Bi": 2.86, "Sr–Au": 3.44}, "neighbours": {"Sr": "8 Au at 3.44 Å, 7 Zn (4 at 3.51, 2 at 3.67 and 1 at 3.78 Å) and 2 Bi at 3.67 Å", "Au1 and Au2": "4 Zn at 2.59 Å, 4 Au at 3.24 Å and 4 Sr at 3.44 Å", "Au3": "3 Zn (1 at 2.51 and 2 at 2.86 Å), 2 Bi at 2.86 Å and 4 Sr at 3.44 Å", "Zn1": "4 Au at 2.86 Å, 4 Bi at 3.24 Å and 4 Sr at 3.67 Å [distorted cuboctahedron]", "Zn2": "5 Au (1 at 2.51 and 4 at 2.59 Å) and 4 Sr at 3.51 Å", "Bi": "4 Au at 2.86 Å, 4 Zn at 3.24 Å and 4 Sr at 3.67 Å [distorted cuboctahedron]"}, "lowest_mixture_of_other_formulas": [{"formula": "Sr2Au6Zn3", "space_group": "R-3c", "share_of_atoms": 0.447, "formation_energy_eV_per_atom": -0.593, "structure_is_from": "the Materials Project"}, {"formula": "SrAu4Zn9", "space_group": "I4/mcm", "share_of_atoms": 0.263, "formation_energy_eV_per_atom": -0.346, "structure_is_by_analogy": true}, {"formula": "SrAuBi", "space_group": "P6_3/mmc", "share_of_atoms": 0.244, "formation_energy_eV_per_atom": -0.846}, {"formula": "Sr2ZnBi2", "space_group": "Ibam", "share_of_atoms": 0.047, "formation_energy_eV_per_atom": -0.863, "structure_is_by_analogy": true}], "energy_above_that_mixture_meV_per_atom": 78}, "notes_on_the_results": {"notes": ["The formation energy is relative to fcc Sr (ferromagnetic in r²SCAN, unlike the real metal; the moments lower that metal by about 8 meV per Sr atom), fcc Au, hcp Zn and rhombohedral Bi.", "No lower state came from starting with parallel spins."]}, "run_times": {"relaxation_and_ground_state": ["The learned potential PET-MAD, first guess at the structure, which DFT may not use (10 atoms): 12 s on 4 vCPUs (Intel Xeon).", "r²SCAN single point, 5 runs (10 atoms): from 11 s (144 k-points, light settings) to 28 s (384 k-points) on 4 vCPUs (AMD EPYC), summing to 99 s.", "r²SCAN relaxation (10 atoms, 192 k-points, 6 steps): 16 s on 16 vCPUs (AMD EPYC).", "r²SCAN single point with band energies (10 atoms, 196 k-points, bands at 121 k-points): 17 s on 16 vCPUs (AMD EPYC).", "r²SCAN single point with density of states (10 atoms, 147 k-points, 1,176-point k-mesh for the density of states): 16 s on 16 vCPUs (AMD EPYC).", "r²SCAN+SOC single point with density of states (10 atoms, 147 k-points, 1,176-point k-mesh for the density of states): 48 s on 16 vCPUs (AMD EPYC).", "Together these used 33 vCPU-minutes."]}}